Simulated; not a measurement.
{"formula": "KCoF3", "space_group": "Pm-3m", "property": "a calculation that gave no result", "of": "relaxed structure and ground state", "method": {"name": "PBEsol", "program": "dft", "in_general": "The crystal is relaxed with density functional theory in a plane-wave PAW code, using PBEsol, a GGA functional, with spin. DFT starts from a learned potential's guess (PET-MAD or PET-OMat) where that lies near the starting structure, and from the starting structure too where the guess goes far. A few collinear magnetic orders are tried wherever a moment survives, and the relaxation keeps the starting symmetry unless such an order lowers it. All this is at 0 K, for perfectly ordered crystals, without zero-point energy, spin–orbit coupling, a Hubbard U or long-range dispersion forces."}, "notes": ["Its times may leave out other runs that it had begun."], "structure": {"relaxed_in": null, "starting_structure": "a measured one from the Crystallography Open Database", "before_relaxation": {"space_group": "Pm-3m", "cell": {"a": 4.071}, "sites": [["K", "1a", 0, 0, 0], ["Co", "1b", 0.5, 0.5, 0.5], ["F", "3c", 0, 0.5, 0.5]]}}, "notes_on_the_results": {"notes": ["The electrons settled in another state when the bands were calculated."]}, "run_times": {"this_calculation": ["PBEsol single point, 29 runs: from 1 s (5 atoms, 7×7×7 k-mesh, light settings) to 84 s (10 atoms, 7×7×7 k-mesh, spin-polarised) on 4 vCPUs (AMD EPYC), summing to 3.2 min.", "PBEsol single point (20 atoms, 360 k-points, spin-polarised): 10 s on 16 vCPUs (AMD EPYC).", "PBEsol relaxation, 2 runs (spin-polarised, 5 steps): 10 s (5 atoms, 9×9×9 k-mesh) and 17 s (10 atoms, 5×5×5 k-mesh) on 4 vCPUs (AMD EPYC).", "PBEsol relaxation, 3 runs (spin-polarised): from 32 s (10 atoms, 300 k-points, 7 steps) to 37 s (10 atoms, 700 k-points, 2 steps) on 16 vCPUs (AMD EPYC), summing to 1.7 min.", "PBEsol single point with band energies, 5 runs (10 atoms, 7×7×7 k-mesh, bands at 112 k-points, spin-polarised): 8 to 35 s each on 16 vCPUs (AMD EPYC), summing to 95 s.", "Together these used 70 vCPU-minutes."]}}